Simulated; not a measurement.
{"formula": "GeS", "space_group": "Imm2", "property": "second-order optical susceptibility", "method": {"name": "r²SCAN perturbation theory to third order, for the electrons at low frequency with the ions held, on the structure from r²SCAN+rVV10", "program": "The DFT code, with our own scripts for the figures over directions", "known_error": "In our tests on CdTe, ZnGeP₂, GaAs and ZnO, whose gaps in r²SCAN are under 1.5 eV, the largest entries were 1.2, 1.2, 1.35 and 3.2 times those measured with infrared light (ZnO's by Zu et al., arXiv:2304.14532), and a smaller entry was far rougher."}, "notes": ["The response has local fields but no excitons, and keeps r²SCAN's own gap, which is about 0.6 eV on its k-mesh, though a mesh can miss the band edges.", "d is half of χ⁽²⁾, in Voigt's notation with x, y and z along a, b and c. Symmetry, and Kleinman's at low frequency, gives the entries that aren't listed, and all change sign in the inverted crystal.", "A powder's d is Kurtz and Perry's root mean square over orientations, which ignores phase matching. The largest d is a size, without its sign."], "caution": "The crystal's structure or ground state is in some doubt; see the notes after the results.", "values": {"powder_d_pm_per_V": 21.9, "largest_d_with_pump_and_harmonic_polarised_alike_pm_per_V": 50.3, "light_polarised_for_that_d": "along c", "d_pm_per_V": {"d33": 50.3, "d32": -9.89, "d31": 5.65}, "refractive_indices_for_light_polarised": {"along a": 2.95, "along b": 2.592, "along c": 2.961}, "miller_ratio_pm_per_V": 0.062}, "measured": ["Measured on GeS (Pnma): refractive index 3.267 (at 589 nm).", "Measured on GeS (Pnma): refractive index 3.48 (at 589 nm)."], "structure": {"cell": {"a": 3.564, "b": 12.023, "c": 4.46}, "sites": [["Ge", "4d", 0, 0.1433, 0], ["S", "4d", 0, 0.3379, 0.136]], "relaxed_in": "r²SCAN+rVV10", "starting_structure": "a calculated one from the Alexandria database"}, "ground_state": {"method": "r²SCAN+rVV10", "program": "dft", "energy_above_hull_meV_per_atom": 80, "magnetic_order": "none"}, "notes_on_the_results": {"notes": ["Miller's ratio is the powder's d over the cube of the mean linear susceptibility. The run bounds its own numerical error at 0.14 pm/V in an entry of d.", "The remaining notes are on the crystal's structure and ground state.", "In a separate calculation of its elastic constants at 0 K, a strain lowered the structure's energy, so it came out mechanically unstable. These values are for it undistorted.", "Another structure of this formula, a measured one (COD 2107064) in space group Pnma, lies 60 meV per atom below the crystal.", "In r²SCAN+rVV10, a gap as narrow as this crystal's is often half the real one, or less."]}, "run_times": {"this_property": ["r²SCAN DFPT Raman tensors and χ⁽²⁾ with their ground state (4 atoms, 7×7×7 k-mesh, 12×12×12 k-mesh for the density and further k-points of its own for the field's response): 2.3 min on 16 vCPUs (Intel Xeon)."]}}